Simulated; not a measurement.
{"formula": "U3Pt3Sb4", "space_group": "I-43d", "property": "magnetic ordering temperature, exchange couplings and magnons", "method": {"name": "r²SCAN fit to collinear orders' energies, with a classical Monte Carlo", "program": "The DFT code and UppASD 6.0.2", "known_error": "Our tests had too few crystals with such spins to give its error."}, "notes": ["These values belong to the calculated collinear order, which may well not be the real one, and another order would have others.", "The couplings are from the energies of collinear orders, with the relaxed crystal held. 12 runs were made, in cells of up to 40 atoms. The k-meshes have 27 to 64 points. The order's distortion, which is averaged out of the structure, is left out of these runs too. It lowers the calculated order, so the model can understate that order's stability and its ordering temperature.", "The Curie–Weiss temperature is much rougher than an ordering temperature, and can have the wrong sign where couplings compete.", "With the same couplings, quantum spins S would have mean-field and Curie–Weiss temperatures (S + 1)/S times as large as these classical ones.", "The remaining notes are on the crystal's structure and ground state.", "A partly filled 5f shell has several states in r²SCAN, and a calculation can end in one that is up to 0.1 eV per atom above the lowest, with another gap and another ranking of the magnetic orders.", "The ground state's moments on uranium are the spins alone, without the orbital moments that spin–orbit coupling brings. The real moments on uranium, and their order, may be quite different, or they may vanish.", "r²SCAN can choose the wrong magnetic order, or give one to a crystal that really has none."], "caution": "Some of these results are doubtful; see the notes after them.", "structure": {"cell": {"a": 9.782}, "sites": [["U", "12a", 0.375, 0, 0.25], ["Pt", "12b", 0.875, 0, 0.25], ["Sb", "16c", 0.0866, 0.0866, 0.0866]], "relaxed_in": "r²SCAN", "starting_structure": "a calculated one from the Materials Project"}, "values": {"neel_temperature_K": null}, "ground_state": {"method": "r²SCAN", "program": "dft", "energy_above_hull_meV_per_atom": 0, "magnetic_order": "antiferromagnetic"}, "notes_on_the_results": {"notes": ["The fit is too poor for any of the figures below to be given as a value. Such a misfit comes from couplings of more than two spins, from orbitals that are filled differently in different orders, or from longer couplings than could be fitted.", "They are fitted to E = −Σ J e·e over pairs of unit vectors, so a positive J favours parallel spins. There are 6 couplings, out to 8.8 Å, which take in those of longer bonds. Of the couplings, 4 are too small to tell from none, and taken as none. The fit misses the energies by 1.4 meV per spin, where those energies span 16 meV per spin. The spins are U 2.0 μB, by the orders' net moments. Spin–orbit coupling is left out, and the functional describes the f moments of U badly, so what follows may be far from the truth.", "The chief couplings in meV, each with the first atom's number of such neighbours and how their spins lie: U–U −1.73 (8 at 4.58 Å, 67% opposed), −0.78 (8 at 8.29 Å, 67% opposed).", "All of one atom's couplings add up to: U +6.68 meV. In such a sum each counts as positive where it favours this order. In the model, parallel spins lie 13 meV per spin above this order, with the structure held.", "Cooled in UppASD, the model ends in a spiral or canted state, 1.7 meV per spin below this order. That gain is 33.3% of the cooled state's energy. In that state the U–U pairs at 4.58 Å that are parallel in this order have a mean cosine of −0.50, and the U–U pairs at 4.58 Å that are opposed in this order have a mean cosine of −0.50. The gain is under twice what the fit misses its own energies by, so it doesn't show which state is really lower.", "In a classical Monte Carlo (UppASD) the cooled state orders at 24 K, against 39 K in mean field. That state isn't the collinear order that was calculated. The Curie–Weiss temperature is −78 K for these classical spins.", "The remaining notes are on the crystal's structure and ground state.", "In its magnetic order, a distortion shifts atoms by up to 0.02 Å, which is averaged out in the structure that is given.", "The ground state's band edges weren't searched for again with spin–orbit coupling, so its gap with that may be too wide.", "Without spin–orbit coupling, a narrow gap in r²SCAN of a compound of Sb, Te, Hg or Tl can be too wide as well as too narrow."]}, "run_times": {"this_property": ["r²SCAN single point, 10 runs (spin-polarised): from 29 s (40 atoms, 3×3×3 k-mesh) to 8.7 min (40 atoms, 32 k-points) on 16 vCPUs (AMD EPYC), summing to 39 min.", "r²SCAN single point, 2 runs (20 atoms, 4×4×4 k-mesh, spin-polarised): 53 to 80 s each on 4 vCPUs (AMD EPYC).", "UppASD, classical Heisenberg Monte Carlo temperature scan with the model's ground state (6 spins and 48 couplings per cell, supercells of some thousands of spins): 23 s on 16 vCPUs (AMD EPYC).", "Together these used 11 vCPU-hours."]}}